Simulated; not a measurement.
{"formula": "CsMnBr3", "space_group": "P6_3/mmc", "property": "the elastic constants, and the bulk, shear and Young's moduli", "method": {"name": "small strains, starting from the crystal as relaxed in AM05", "program": "VASP 6.6.1", "run_in": "AM05", "as_run": ["VASP strained the relaxed crystal, in AM05."], "in_general": "The cell is strained slightly along each independent direction, its atoms are relaxed, and the elastic constants are read from the stresses, in the ground state's own method and magnetic order. The moduli are Hill's means for a dense polycrystal at 0 K. They say how a perfect crystal gives at first, and nothing of when it yields or breaks. Our DFT code, VASP or ABINIT gives the forces and stresses, and our own scripts fit the constants to them. Outside our DFT code they also relax the atoms, and they correct VASP's stress for its cutoff."}, "notes": ["VASP strained the relaxed crystal, in AM05."], "caution": "Some of these results are doubtful; see the notes after them.", "structure": {"cell": {"a": 7.743, "c": 6.422}, "sites": [["Cs", "2c", "1/3", "2/3", 0.25], ["Mn", "2a", 0, 0, 0], ["Br", "6h", 0.8421, 0.6842, 0.25]], "relaxed_in": "AM05", "starting_structure": "a measured one from the Crystallography Open Database"}, "values": {"bulk_modulus_in_GPa": 11, "shear_modulus_in_GPa": 5, "Young's_modulus_in_GPa": 12}, "notes_on_the_results": {"notes": ["Elastic constants in GPa (atoms relaxed under strains of about 1%, x along a and y in the plane of a and b): C₁₁ = 18.8, C₁₂ = 6.3, C₁₃ = 3.6, C₃₃ = 33.4, C₄₄ = 1.8.", "A polycrystal, by Hill's mean: bulk modulus 10.7 GPa, shear modulus 4.6 GPa, Young's modulus 12.1 GPa, Poisson's ratio 0.31. The crystal is so anisotropic that the mean is only a rough guide, since Reuss's and Voigt's bounds put the shear modulus between 3.4 and 5.8 GPa."]}, "run_times": {"this_calculation": ["The learned potential PET-OMat, finite-difference Hessian to precondition DFT's relaxation, 5 runs (10 atoms): 8 to 9 s each on 4 vCPUs (Intel Xeon), summing to 42 s.", "VASP, AM05 relaxation in a fixed cell for the elastic constants, 5 runs (10 atoms, 80 k-points, spin-polarised): from 1.7 min (2 steps) to 6.0 min (3 steps) on 16 vCPUs, summing to 19 min.", "Together these used 5.1 vCPU-hours."]}}